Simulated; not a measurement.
{"formula": "Ca6Pd2Au", "space_group": "Immm", "property": "plasma frequency and Fermi velocity", "method": {"name": "r²SCAN", "program": "The DFT code and BoltzTraP2 26.3.1", "known_error": "In our tests on 28 metals, its plasma frequencies missed the measured ones by 13% in the median and were mostly too high, most of all in the magnets Fe and FeSn, at 1.7 and 2.6 times the measured."}, "notes": ["BoltzTraP2 interpolated the bands from 512 irreducible k-points. The sums over the Fermi surface are at 300 K, without spin–orbit coupling. The plasma frequency is Drude's, unscreened. All electrons are taken to have one mean free path λ, which isn't calculated. Correlations that make electrons heavier are left out."], "structure": {"cell": {"a": 9.564, "b": 9.963, "c": 10.737}, "sites": [["Ca", "8l", 0, 0.3121, 0.2456], ["Ca", "8m", 0.1818, 0, 0.1581], ["Ca", "8n", 0.2823, 0.327, 0], ["Pd", "4g", 0, 0.1909, 0], ["Pd", "4i", 0, 0, 0.3716], ["Au", "2b", 0, 0.5, 0.5], ["Au", "2d", 0.5, 0, 0.5]], "relaxed_in": "r²SCAN", "starting_structure": "a calculated one from the Alexandria database"}, "values": {"plasma_frequency_eV": 2.7, "rms_fermi_velocity_1e5_m_per_s": 3.67, "resistivity_times_mean_free_path_1e-16_ohm_m2": 26.3, "lowest_plasma_frequency_eV": 2.6, "highest_plasma_frequency_eV": 2.8, "resistivity_times_mean_free_path_along_best_axis_1e-16_ohm_m2": 24.4, "resistivity_times_mean_free_path_along_worst_axis_1e-16_ohm_m2": 29.0}, "ground_state": {"method": "r²SCAN", "program": "dft", "energy_above_hull_meV_per_atom": 55, "magnetic_order": "none"}, "notes_on_the_results": {"notes": ["The plasma frequency is 2.80 eV along c, 2.70 along a and 2.60 along b, with a root mean square of 2.70. On their own k-mesh, these sums have 0.59 states per eV and atom at the Fermi level.", "The resistivity times λ is 24.4 × 10⁻¹⁶ Ω m² along c, 25.7 along a and 29.0 along b, with a harmonic mean of 26.3."]}, "run_times": {"this_property": ["r²SCAN single point with band energies, 7 runs (18 atoms, 96 k-points): from 13 s (bands at 38 k-points) to 3.2 min (bands at 320 k-points) on 16 vCPUs, summing to 9.7 min.", "BoltzTraP2, band interpolation and Boltzmann transport, 4 runs (18 atoms): from 2 s (10 bands, 38 irreducible k-points) to 3 s (10 bands, 512 irreducible k-points) on 4 vCPUs (AMD EPYC), summing to 10 s.", "Together these used 2.6 vCPU-hours."]}}